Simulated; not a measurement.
{"formula": "Ga2Se3", "space_group": "Cc", "property": "point defect", "of": {"defect": "Mg on Ga's site", "site": ["Ga", "4a", 0, 0.085, 0]}, "method": {"name": "DD-RSH-CAM supercell at one k-point, with the atoms held where r²SCAN left them after a search in PBEsol, and corrected for its size", "program": "VASP 6.6.1, with our DFT code for the band gap and the permittivities, and pydefect 0.10.1 for the correction", "known_error": "Four deep acceptors' levels were 0.4 to 1.2 eV deeper than measured."}, "notes": ["Charges from +1 to −1 were calculated, in a supercell of 50 atoms whose images lie 10.9 Å apart. There, at one mean-value k-point, away from Γ, VASP relaxed nine defect structures with PBEsol, and then, with r²SCAN, the best at each charge that the defect held. A relaxation stops, often at its first step in the second functional, once it is predicted to gain under 4 meV more in the first or 8 meV in the second, and that gain is counted. One that runs out of steps may have up to 50 meV left. The size correction (after Kumagai and Oba) uses a static permittivity of 9.5 to 12.0 by axis. Of two sites it is on the one that is lowest at a charge of −1, by 0.02 eV in PBEsol. Its other charges were started only there, and on another site its levels may differ.", "Only the nearest neighbours are listed, so longer bonds may be left out.", "The remaining notes are on the crystal's structure and ground state.", "The gap in r²SCAN is typically 20 to 30% too narrow, by our tests."], "caution": "The crystal's structure or ground state is in some doubt; see the notes after the results.", "structure": {"cell": {"a": 6.727, "b": 11.829, "c": 6.696, "beta": 108.6}, "sites": [["Ga", "4a", 0, 0.085, 0], ["Ga", "4a", 0.032, 0.2514, 0.5036], ["Se", "4a", 0.1342, 0.4146, 0.3631], ["Se", "4a", 0.145, 0.2565, 0.8898], ["Se", "4a", 0.1617, 0.0782, 0.3849]], "relaxed_in": "r²SCAN", "starting_structure": "a measured one from the Crystallography Open Database"}, "values": {"host_band_gap_eV": 2.52, "stable_charges": [0, -1], "further_charges_may_be_stable": true, "transition_levels": [{"charges": "0/-1", "above_valence_band_eV": 0.52, "below_conduction_band_eV": 2.0}]}, "ground_state": {"method": "r²SCAN", "program": "our DFT code", "energy_above_hull_meV_per_atom": 0, "magnetic_order": "none"}, "notes_on_the_results": {"notes": ["VASP then ran DD-RSH-CAM on two of the defect's structures and on the perfect cell, with the atoms held. Those are the states that were stable in r²SCAN or might become so, and the hybrid hasn't tested any other charge. The valence-band top is the perfect cell's highest level, moved by r²SCAN's step from its k-point to the true top, and the gap of 2.5 eV is DD-RSH-CAM's by our DFT code. DD-RSH-CAM's share of exact exchange falls from 100% at short range to 14% at long range, which is the inverse of the crystal's electronic permittivity, and is half way between at 0.4 Å.", "As the Fermi level rises through the gap, the defect's charge goes from 0 to −1. (0/−1) lies 0.52 eV above the valence-band top and 2.00 eV below the conduction-band bottom. No positive state was found to be stable in the gap (but no starting structure put a second hole into the first one's distortion).", "Counting from the valence-band top, the study from r²SCAN's energies, in HSE06's gap of 2.1 eV, has (0/−1) at 0.54 eV. That puts (0/−1) 1.57 eV below HSE06's conduction-band bottom. That study's energy at a charge of 0 isn't plain r²SCAN's, whose self-interaction tends to spread a carrier. The trapped hole's energy is taken from its orbital, as calculated in the same structure without that carrier.", "At a charge of −1, it has 4 Se at 2.47 to 2.58 Å, where Ga had 4 Se at 2.34 to 2.46 Å. At a charge of 0, with one unpaired electron and 72% of the atoms' spin on one Se, it has 4 Se at 2.56 Å, where Ga had 4 Se at 2.34 to 2.46 Å.", "With self-interaction taken out, the study in r²SCAN traps a hole 0.54 eV from the valence-band top, at a charge of 0. Methods can differ by half an eV or more on such a carrier, even on one structure.", "The remaining notes are on the crystal's structure and ground state.", "Only estimates put some other structures of this formula higher, so one may still be lower. They rest partly on a stored DFT result in VASP's r²SCAN, shifted by a fit to the scale of our DFT code's r²SCAN, and partly on a structure that a learned potential relaxed, and DFT didn't."]}, "run_times": {"this_property": ["Our DFT code, r²SCAN DFPT permittivity and Born charges with their ground state (10 atoms, 4×4×4 k-mesh, 6×6×6 k-mesh for the density and further k-points of its own for the field's response): 11 min on 4 vCPUs (Intel Xeon Platinum 8175M).", "Our DFT code, RPA@r²SCAN dielectric matrix at one q-point with its ground state (10 atoms, 3 k-points, 1,053 empty bands, 150 eV screening cutoff): 19 s on 16 vCPUs (AMD EPYC).", "Our DFT code, DD-RSH-CAM single point (10 atoms, 36 k-points): 92 s on 16 vCPUs (AMD EPYC).", "Our DFT code, DD-RSH-CAM's screened stand-in single point with band energies (10 atoms, 36 k-points, bands at 1 k-point): 83 s on 16 vCPUs (AMD EPYC).", "Our DFT code, r²SCAN single point (10 atoms, 36 k-points): 5 s on 4 vCPUs (AMD EPYC 9R05).", "Our DFT code, HSE06 single point with band energies (10 atoms, 36 k-points, bands at 1 k-point): 69 s on 16 vCPUs (AMD EPYC).", "Our DFT code, r²SCAN single point with band energies (10 atoms, 80 k-points, bands at 4 k-points): 47 s on 4 vCPUs (Intel Xeon).", "Our DFT code, r²SCAN DFPT Γ-point phonons, permittivity and Born charges with their ground state (10 atoms, 4×4×4 k-mesh, 6×6×6 k-mesh for the density and further k-points of its own for the field's response): 2.1 min on 16 vCPUs (AMD EPYC).", "pydefect, finite-size charge corrections, 12 runs: 1 to 3 s each on 4 vCPUs (AMD EPYC), summing to 26 s.", "Its runs, timed or not, include those on the perfect crystal, and the semilocal search for the defect's structures."]}}